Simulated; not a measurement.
{"formula": "Pr3Si2S8I", "space_group": "C2/c", "property": "electronic permittivity and Born charges", "method": {"name": "HSE06 perturbation theory, with the ions held, on the structure from r²SCAN", "program": "our DFT code", "known_error": "In our tests of HSE06 on 19 crystals without moments, the electronic permittivity was typically 2% from the measured one, and at worst 35% too low, but no tested crystal had 4f in the core."}, "notes": ["The indices and the reflectance, at normal incidence, hold well below the gap and above the vibrations, and the polarisability is by Clausius and Mossotti's relation. A single permittivity is a mean over directions, and the single index and the reflectance follow from the mean electronic permittivity. The principal indices are listed lowest first, and the birefringence is their spread.", "Tensors have x along a and y in the plane of a and b, and a Born tensor is that of the atom at its site's listed position, with a row for each direction of the field. An element's sites are numbered in the structure's order.", "The structure's stability wasn't tested in HSE06.", "The values leave out spin–orbit coupling.", "The remaining notes are on the crystal's structure and ground state.", "Pr is calculated as trivalent, with its 4f electrons held in the core, so their moment and levels are left out. Its PAW file is pslibrary's, regenerated with an added f projector that was set by agreement with VASP.", "The gap in r²SCAN is usually too narrow, but the 4f levels that are left out, above all Pr's and Tb's, can really lie inside a wide gap, and make the real one narrower still.", "The ground state's values with spin–orbit coupling are our DFT code's without it, plus the changes that VASP finds in r²SCAN, since our DFT code can't add it with our PAW files that hold 4f electrons in the core."], "structure": {"cell": {"a": 16.066, "b": 7.902, "c": 10.925, "beta": 97.8}, "sites": [["Pr", "4e", 0, 0.0963, 0.25], ["Pr", "8f", 0.1981, 0.3778, 0.6818], ["Si", "8f", 0.16, 0.0367, 0.0298], ["S", "8f", 0.0688, 0.1524, 0.5441], ["S", "8f", 0.1455, 0.2435, 0.1471], ["S", "8f", 0.1498, 0.0991, 0.8404], ["S", "8f", 0.2189, 0.4309, 0.4149], ["I", "4e", 0, 0.5129, 0.25]], "relaxed_in": "r²SCAN", "starting_structure": "a measured one from the Crystallography Open Database"}, "values": {"electronic_permittivity": 5.58, "refractive_index": 2.36, "principal_refractive_indices": [2.346, 2.359, 2.382], "birefringence": 0.036, "reflectance_below_the_gap": 0.164, "electronic_polarisability_Å3_per_formula_unit": 49.6, "electronic_permittivity_tensor": [[5.61, 0, -0.05], [0, 5.5, 0], [-0.05, 0, 5.63]], "born_charges_e": [{"site": "Pr1", "mean": 4.0, "tensor": [[4.85, 0, -0.1], [0, 3.19, 0], [0.03, 0, 3.94]]}, {"site": "Pr2", "mean": 4.04, "tensor": [[3.7, 0.36, -0.06], [0.22, 4.41, 0.29], [-0.2, 0.04, 4.01]]}, {"site": "Si", "mean": 2.71, "tensor": [[2.27, 0.03, -0.17], [-0.31, 2.45, 0.27], [-0.08, 0.16, 3.42]]}, {"site": "S1", "mean": -1.99, "tensor": [[-1.95, -0.08, -0.17], [-0.11, -1.84, -0.1], [-0.23, -0.17, -2.16]]}, {"site": "S2", "mean": -2.0, "tensor": [[-1.84, -0.15, 0.1], [-0.14, -2.38, -0.62], [0.16, -0.5, -1.78]]}, {"site": "S3", "mean": -2.06, "tensor": [[-1.9, -0.25, 0.15], [-0.2, -1.63, 0.43], [0.15, 0.52, -2.64]]}, {"site": "S4", "mean": -1.99, "tensor": [[-1.64, -0.29, 0.04], [-0.32, -1.76, 0.14], [0.06, 0.17, -2.56]]}, {"site": "I", "mean": -1.43, "tensor": [[-2.12, 0, 0.35], [0, -1.66, 0], [0.25, 0, -0.51]]}]}, "ground_state": {"method": "r²SCAN", "program": "our DFT code", "energy_above_hull_meV_per_atom": 0, "magnetic_order_without_4f_moments": "none"}, "notes_on_the_results": {"notes": ["The field's first k-mesh was too coarse, so HSE06's response is from a finer one."]}, "run_times": {"this_property": ["Our DFT code, HSE06 single point (28 atoms, 6 k-points): 3.8 min on 16 vCPUs (Intel Xeon).", "Our DFT code, HSE06 DFPT permittivity and Born charges with their ground state, 2 runs (28 atoms): 15 min (6 k-points) and 37 min (18 k-points) on 32 vCPUs (Intel Xeon).", "Our DFT code, r²SCAN DFPT permittivity and Born charges with their ground state, 2 runs (28 atoms): 2.1 min (6 k-points) and 12 min (18 k-points, 144-point k-mesh for the field's response in a reduced basis) on 16 vCPUs.", "Together these used 32 vCPU-hours."]}}